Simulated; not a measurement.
{"formula": "NdNiGe3", "space_group": "Cmmm", "property": "plasma frequency and Fermi velocity", "method": {"name": "r²SCAN", "program": "Our DFT code and BoltzTraP2 26.3.1", "known_error": "In our tests on 28 metals, its plasma frequencies missed the measured ones by 13% in the median and were mostly too high, most of all in the magnets Fe and FeSn, at 1.7 and 2.6 times the measured."}, "notes": ["BoltzTraP2 interpolated the bands from 238 irreducible k-points. The sums over the Fermi surface are at 300 K, without spin–orbit coupling. The plasma frequency is Drude's, unscreened. All electrons are taken to have one mean free path λ, which isn't calculated. Correlations that make electrons heavier are left out.", "The remaining notes are on the crystal's structure and ground state.", "Nd is calculated as trivalent, with its 4f electrons held in the core, so their moment and levels are left out. Its PAW file is pslibrary's, regenerated with an added f projector that was set by agreement with VASP."], "caution": "The crystal's structure or ground state is in some doubt; see the notes after the results.", "structure": {"cell": {"a": 4.131, "b": 21.706, "c": 4.167}, "sites": [["Nd", "4i", 0, 0.1682, 0], ["Ni", "4j", 0, 0.3917, 0.5], ["Ge", "4i", 0, 0.4433, 0], ["Ge", "4j", 0, 0.0567, 0.5], ["Ge", "4j", 0, 0.2842, 0.5]], "relaxed_in": "r²SCAN", "starting_structure": "a calculated one from the Materials Project"}, "values": {"plasma_frequency_eV": 3.82, "rms_fermi_velocity_1e5_m_per_s": 6.22, "resistivity_times_mean_free_path_1e-16_ohm_m2": 23.1, "lowest_plasma_frequency_eV": 2.34, "highest_plasma_frequency_eV": 4.41, "resistivity_times_mean_free_path_along_best_axis_1e-16_ohm_m2": 17.5, "resistivity_times_mean_free_path_along_worst_axis_1e-16_ohm_m2": 55.6}, "ground_state": {"method": "r²SCAN", "program": "our DFT code", "energy_above_hull_meV_per_atom": 2, "magnetic_order_without_4f_moments": "none"}, "notes_on_the_results": {"notes": ["The plasma frequency is 4.41 eV along a, 4.33 along c and 2.34 along b, with a root mean square of 3.82. On their own k-mesh, these sums have 0.27 states per eV and atom at the Fermi level.", "The resistivity times λ is 17.5 × 10⁻¹⁶ Ω m² along a, 18.2 along c and 55.6 along b, with a harmonic mean of 23.1.", "The remaining notes are on the crystal's structure and ground state.", "Learned potentials relaxed some other structures of this formula and put them higher, and DFT didn't calculate them, so one may still be lower."]}, "run_times": {"this_property": ["Our DFT code, r²SCAN single point with band energies, 3 runs (10 atoms, 240 k-points): from 12 s (bands at 96 k-points) to 23 s (bands at 320 k-points) on 16 vCPUs (AMD EPYC), summing to 48 s.", "BoltzTraP2, band interpolation and Boltzmann transport, 2 runs (10 atoms, 5 bands): 4 s (96 irreducible k-points) and 5 s (238 irreducible k-points) on 4 vCPUs (AMD EPYC).", "Together these used 13 vCPU-minutes."]}}